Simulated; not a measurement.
{"material": "amorphous Ta₀.₉Sr₀.₁O₁.₇₁N₀.₄₃ on InP", "family": "amorphous insulators on silicon, germanium and other cubic channels", "design": {"channel": "InP", "host": "Ta", "guest": "Sr", "share": 0.1, "nitrogen": 0.2}, "what": "band alignment of amorphous Ta₀.₉Sr₀.₁O₁.₇₁N₀.₄₃ and InP(001), as the mean of 10 stacks", "method": "A stack is periodic, with two abrupt interfaces on InP(001), and has no native oxide, interlayer, hydrogen or fixed charge. Both of the channel's faces end in In. The insulator has just enough extra anions to take the electrons of the faces' cut bonds. The insulator was melted and quenched between the faces by the learned potential PET-MAD, with every mass set to 25 u, under restraints that keep the channel whole, its back bonds free of anions, the anions apart and the film unpolarised. Then r²SCAN relaxed it for up to about eight steps at one k-point, with the channel's inner planes held, and lined up the two sides by the potentials at their atoms. The insulator's edges are medians over 6 cells of the glass alone, which PET-MAD quenched and r²SCAN relaxed. They are from PBE0 with 1/ε∞ of exact exchange, in one snapshot of PET-MAD's zero-point and 300 K vibrations. The channel's edges are HSE06's at r²SCAN's lattice, with the valence edge raised as spin–orbit coupling raises r²SCAN's. The code is our DFT code, but for the channel's lattice and spin–orbit shift and the glass's ε∞, which are VASP's. The optical permittivity is from r²SCAN in VASP.", "check_against_measurements": {"summary": "This method failed its check, against internal photoemission from one group on 12 channels and photoemission from seven groups on silicon. Between channels, a change in the insulator's conduction edge over the channel's valence edge was 0.68 eV off (root mean square), where 0.5 was allowed and predicting no change gives 0.70. A change of insulator was 0.69 eV off for electrons, against 0.64, and 0.87 for holes, against 0.92. Without silica, both were about twice as far off as predicting no change. Against internal photoemission, the conduction edges of insulators other than silica lay 0.5 eV too low on silicon, on average, and 0.5 eV too high on germanium. Barriers for holes were 0.7 eV too high on average, and Al₂O₃'s and HfO₂'s on silicon 0.9 to 2.3 eV too high. Nine of the alloy channels weren't compared, SiGe among them. The channel's gap, which the barrier for electrons subtracts, is unchecked, as are the density, the permittivity and the bonds.", "properties": {}}, "caveats": ["The potential feels no long-range field, and it sets where the ions near the interface end up, and so the interface's dipole. Melting eight pairs again in r²SCAN moved their mean barriers by up to 0.7 eV, and the standard errors leave that out.", "A stack has a gap if r²SCAN gives it over 0.3 eV at its one k-point. The others are averaged in, and the mean is unsound if they are the majority.", "By our own rule, a cell is partly crystallised if its cations' strongest Bragg peak is over half a perfect crystal's. Glassy ones have 0.15 to 0.4 of it, and some lie between.", "The hybrid's gaps of these glasses can miss those of real films by about 2 eV either way. Silica's is 9.9 eV against a measured 8.9 (Afanas'ev and Stesmans, 2000)."], "percent_of_stacks_with_a_gap": 100.0, "channel_gap_ev": 1.329, "values": {"electron_barrier_ev": 1.548, "hole_barrier_ev": 1.48, "insulator_gap_ev": 4.357, "density_g_cm3": 7.334, "optical_permittivity": 4.544}, "standard_errors_of_sampling": {"electron_barrier_ev": 0.091, "hole_barrier_ev": 0.104, "insulator_gap_ev": 0.108, "density_g_cm3": 0.156, "optical_permittivity": 0.115}, "standard_deviation_between_stacks_ev": 0.236, "with_the_glass_edges_from": {"r2scan": {"electron_barrier_ev": 0.955, "hole_barrier_ev": 0.876}, "hse06": {"electron_barrier_ev": 1.287, "hole_barrier_ev": 1.378}, "dielectric_dependent_pbe0_at_rest": {"electron_barrier_ev": 1.55, "hole_barrier_ev": 1.626}}, "partly_crystallised_but_counted_with_the_rest": {"stacks": "0 of 10", "cells_of_the_glass": "0 of 6"}, "definitions": "The barrier for holes is the channel's valence edge less the insulator's, and that for electrons is the insulator's conduction edge less the channel's. By our own rule, the glass's valence edge passes over one filled level for every 20 anions, which in oxides usually puts it 0.2 to 0.7 eV under the highest, and with nitrogen can put it further. Its conduction edge passes over up to as many empty levels that are spread over fewer than ten atoms.", "run_times": ["r²SCAN and HSE06 on the channel's crystal in our DFT code (8 atoms): 28 s on 16 vCPUs (AMD EPYC).", "melt, quench and vibrations of the glass with PET-MAD, 6 runs (94 atoms): 1,046 to 1,447 s each on 4 vCPUs (Intel Xeon).", "r²SCAN relaxation of the glass in our DFT code, 6 runs (94 atoms): 222 to 1,419 s each on 16 vCPUs (Intel Xeon).", "levels of the glass in our DFT code, once with HSE06 and twice with dielectric-dependent PBE0, 6 runs (94 atoms): 174 to 689 s each on 16 vCPUs (AMD EPYC, Intel Xeon).", "melt and quench of the insulator on the channel with PET-MAD, 10 runs (234 atoms): 717 to 6,913 s each on 16 vCPUs (AMD EPYC, Intel Xeon).", "r²SCAN relaxation of the stack in our DFT code, 10 runs (234 atoms): 227 to 833 s each on 16 vCPUs (AMD EPYC, Intel Xeon)."]}